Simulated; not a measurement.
{"subject": "Diffusion of one Mo adatom on graphene under 3% of biaxial tension", "series": ["Adatoms on graphene under 3% of biaxial tension, in which the adatom changes", "Mo adatoms on graphene, under strain, in which the biaxial strain changes"], "substrate": "The cell has C₅₀ and one adatom, in 12.64 × 12.64 Å at 60°, and is 15.5 Å high. The sheet is free-standing, with no atom held, and its unstrained r²SCAN+rVV10 lattice constant is 2.455 Å. The clean slab was relaxed in each semilocal method, also from one random shake, which found nothing lower by over 0.02 eV.", "method": {"r²SCAN+rVV10": "Plane-wave PAW in the DFT code, with a cutoff of 450 eV (the middle of a smooth one), 4 × 4 k-points centred on Γ, Gaussian smearing of 0.05 eV extrapolated to zero, and a dipole correction. Spin is collinear, with a free moment. Each site and saddle is converged to 0.03 eV/Å on DFT's own forces, and each saddle's DFT curvature along its path is negative or nearly zero, unless a doubt says otherwise. Forces had an SCF tolerance of 1e-6 eV an atom, which is looser than the default. Each energy had the default, and the program's search for lower electronic states.", "rev-vdW-DF2": "Converged in the same way at its own lattice constant (+0.4%), with a cutoff of 420 eV. It had a search of its own, from r²SCAN+rVV10's paths. Its search took in a site that another search had found, and that proved lower in this method.", "PBEsol": "Converged in the same way at its own lattice constant (+0.2%), with a cutoff of 420 eV. r²SCAN+rVV10's points didn't give its barriers, so it had a search of its own, from those paths.", "search": "The learned potential PET-MAD-S v1.6.0 and then PET-OMat-S v1.0.0, corrected to this case's 26 r²SCAN+rVV10 points, proposed the structures. From 4 unlike places it found 1 site and traced 1 path between sites. Exchange with the surface's atoms isn't covered. Every energy here is DFT's, but which sites a saddle joins, and the stability of each point in other directions, rest on that corrected potential.", "left_out": "The energies have no zero-point or thermal part, and no spin–orbit coupling. The cell is neutral, and the surface has no defects but those named."}, "known_errors": ["Against 87 measured barriers on flat faces, mostly of metals, r²SCAN+rVV10's median error is 26% (0.08 eV), more often too high than too low, which misses our mark of 20%. Between cases that share an adatom or a substrate and differ by over 0.1 eV, it has the right order in 169 of 186 pairs, with a mean error of 47% of the mean difference. The measurements have errors too, and those of different laboratories sometimes differ severalfold. Only 9 of them aren't on metals (Ge(001), Si(001), TiO2(110), graphene), and there the median error is 31% (0.09 eV), or 26% in PBEsol.", "Against 26 measured adsorption energies of metal atoms, nearly all on metals, r²SCAN+rVV10's median error is 26% (0.53 eV; always guessing the measured median gives 15%), and it binds too strongly in 21. That misses our mark of 10%.", "A harder search from other starts, begun on another potential, was made for 10 random cases of this sort. It changed 1 of 8 barriers by over 0.03 eV (+0.03 eV), and 1 more had a value in only one of the searches. Rearranged structures are only met by chance, and it met one over 0.1 eV below the usual search's lowest in none of those cases. In one its lowest site was 0.4 eV (15%) higher.", "In 5 random cases on sheets, a wider cell changed barriers by a mean of 0.01 eV (2% of their mean size) and at most 0.02 eV, and adsorption energies by a mean of 0.03 eV (1% of their mean size) and at most 0.08 eV. In 1 case the larger cell gave no barrier."], "meanings": "An adsorption energy is from the clean slab and the free atom, and is negative where the atom binds. A barrier for hopping is the highest saddle on the lowest route that was found from the adatom's lowest site to a copy of it, less that site's energy. A structure counts as rearranged, and not as a site, if an atom of the slab has left its place, or if the adatom lies over 2 Å below where it would touch the slab from above (by covalent radii).", "doubts": ["Some of these results are doubtful; see the notes after them."], "energies_eV": {"barrier for hopping, in the easiest direction": {"r²SCAN+rVV10": 0.005, "rev-vdW-DF2": 0.383, "PBEsol": 0.637}, "adsorption energy": {"r²SCAN+rVV10": -0.414, "rev-vdW-DF2": -0.932, "PBEsol": -1.274}}, "agreement_between_methods": ["The barrier for hopping spans 0.632 eV among these 3 methods, or 185% of their mean size.", "The adsorption energy spans 0.860 eV among these 3 methods, or 98% of their mean size.", "They agree on the sign of each energy that more than one of them gives."], "rates_per_second": {"about": "At 25, 100, 250 and 400 °C, for crossing one copy of that saddle from the site that its barrier counts from, by transition-state theory with no tunnelling or recrossing. The prefactors haven't been checked against measurements, and an error of 0.1 eV in a barrier changes a rate 49-fold at 25 °C and 5.6-fold at 400 °C.", "hopping, in the easiest direction": {"prefactor": "6.2e12, 7.8e12, 1.1e13, 1.4e13 (assumed to be kT/h, so these rates may be tenfold off or more)", "note": "The barrier is under 3 kT from 25 °C in r²SCAN+rVV10. The motion is then no longer by separate hops, and the rate is only a scale.", "r²SCAN+rVV10": "5.1e12, 6.7e12, 9.8e12, 1.3e13", "rev-vdW-DF2": "2.1e6, 5.2e7, 2.2e9, 1.9e10", "PBEsol": "1.1e2, 1.9e4, 8.0e6, 2.4e8", "fastest_over_slowest": "4.8e10, 3.4e8, 1.2e6, 5.4e4"}}, "routes_in_r²SCAN+rVV10": {"barrier for hopping, in the easiest direction": "Routes of this height span the whole plane. On the corrected potential one of them has 2 moves, of 1.3 and 1.3 Å, and advances by (-1.3, -2.2) Å."}, "sites_and_saddles_in_r²SCAN+rVV10": {"lowest site": {"place": "a bond's middle", "nearest_neighbours_A": "1 C at 2.44, 1 C at 2.46", "height_over_the_clean_slab's_outermost_atom_A": 2.37, "most_displaced_atom_of_the_slab": "C, by 0.03 Å", "adatom's_Bader_charge_e": 0.42, "adatom's_Hirshfeld_moment_muB": 5.06, "cell's_moment_muB": 5.51, "change_in_the_work_function_eV": -0.42, "atoms_around_the_adatom_A": "Mo 0.00 0.00 0.00; C -0.61 0.37 -2.34; C 0.67 -0.37 -2.34; C -1.88 -0.37 -2.36; C -0.61 1.84 -2.36; C 0.66 -1.84 -2.36; C 1.94 0.37 -2.36; C -1.87 -1.83 -2.37; C -0.61 -2.56 -2.37; C 0.66 2.56 -2.37; C 1.93 1.83 -2.37; C -3.14 0.36 -2.37; C -1.87 2.56 -2.37; C 1.93 -2.56 -2.37; C 3.19 -0.37 -2.37"}, "saddle of the hop": {"energy_over_the_lowest_site_eV": 0.005, "place": "the site above C", "nearest_neighbours_A": "1 C at 2.39, 1 C at 2.78, 1 C at 2.85, 1 C at 2.87", "height_over_the_clean_slab's_outermost_atom_A": 2.43, "most_displaced_atom_of_the_slab": "C, by 0.04 Å", "adatom's_Bader_charge_e": 0.38, "adatom's_Hirshfeld_moment_muB": 5.15, "cell's_moment_muB": 5.74, "change_in_the_work_function_eV": -0.35, "adatom's_rough_share_of_the_motion_along_the_path": 0.98, "atoms_around_the_adatom_A": "Mo 0.00 0.00 0.00; C 0.07 -0.06 -2.39; C -1.21 0.68 -2.42; C 1.35 0.68 -2.42; C 0.07 -1.54 -2.42; C -1.20 2.14 -2.43; C -2.47 -0.06 -2.43; C 1.34 2.14 -2.43; C -1.20 -2.26 -2.43; C 2.61 -0.06 -2.43; C 1.34 -2.26 -2.43; C 0.07 2.86 -2.43; C -2.46 -1.52 -2.43; C 2.60 -1.52 -2.43"}}, "in_the_other_searches": {"rev-vdW-DF2": {"lowest site": {"place": "a hexagon's centre", "nearest_neighbours_A": "6 C at 2.21", "size_of_the_adatom's_moment_muB": 0.0}, "saddle of the easiest hop": {"place": "0.6 Å from a bond's middle", "nearest_neighbours_A": "2 C at 2.21, 2 C at 2.60", "size_of_the_adatom's_moment_muB": 3.8}}, "PBEsol": {"lowest site": {"place": "a hexagon's centre", "nearest_neighbours_A": "6 C at 2.19", "size_of_the_adatom's_moment_muB": 0.0}, "saddle of the easiest hop": {"place": "0.3 Å from a bond's middle", "nearest_neighbours_A": "2 C at 2.23", "size_of_the_adatom's_moment_muB": 4.29}}}, "clean_surface": {"work_function_eV": {"r²SCAN+rVV10": 4.52, "rev-vdW-DF2": 4.64, "PBEsol": 4.55}}, "free_atom": {"moment_muB": {"r²SCAN+rVV10": 6.0, "rev-vdW-DF2": 6.0, "PBEsol": 6.0}}, "notes_on_the_results": {"doubts": ["In rev-vdW-DF2 and PBEsol the spin differs between a site and its saddle. The barrier assumes that it changes freely, and a crossing of the two states elsewhere on the path could lie higher.", "The methods give the adatom unlike spins at its lowest site, with 5.1 μB in r²SCAN+rVV10, 0.0 μB in rev-vdW-DF2 and 0.0 μB in PBEsol."]}, "run_times": ["r²SCAN+rVV10 scan of a sheet's lattice constant in the DFT code (2 atoms): 6 s on 8 vCPUs (AMD EPYC).", "r²SCAN+rVV10 relaxation of a clean slab (50 atoms): 73 s on 16 vCPUs (AMD EPYC).", "search for sites and paths on the learned potential PET-MAD-S v1.6.0 (51 atoms): 67 s on 8 vCPUs (AMD EPYC).", "r²SCAN+rVV10 single points that steer the search in the DFT code, 5 runs (51 atoms): 143 to 241 s each on 16 vCPUs (AMD EPYC, AMD EPYC 9755, Intel Xeon).", "search for sites and paths on the learned potential PET-OMat-S v1.0.0, corrected to the DFT points so far, 12 runs (51 atoms): 63 to 196 s each on 8 vCPUs (AMD EPYC, Intel Xeon).", "r²SCAN+rVV10 points that settle a minimum, and its search for lower states, in the DFT code, 2 runs (51 atoms): 249 to 266 s each on 16 vCPUs (AMD EPYC, Intel Xeon).", "r²SCAN+rVV10 points that settle a saddle, and its search for lower states, in the DFT code, 2 runs (51 atoms): 369 to 562 s each on 16 vCPUs (AMD EPYC).", "r²SCAN+rVV10 single point of a clean slab, with the search for lower states, in the DFT code (50 atoms): 73 s on 16 vCPUs (AMD EPYC).", "r²SCAN+rVV10 states of a free atom in the DFT code (1 atoms): 25 s on 8 vCPUs (AMD EPYC).", "r²SCAN+rVV10 single points for the adatom's vibrations in the DFT code, 2 runs (51 atoms): 201 to 436 s each on 16 vCPUs (AMD EPYC, Intel Xeon).", "rev-vdW-DF2 scan of a sheet's lattice constant in the DFT code (2 atoms): 8 s on 8 vCPUs (AMD EPYC).", "rev-vdW-DF2 relaxation of a clean slab, 2 runs (50 atoms): 15 to 182 s each on 16 vCPUs (AMD EPYC).", "rev-vdW-DF2 single point of a clean slab, with the search for lower states, in the DFT code (50 atoms): 50 s on 16 vCPUs (AMD EPYC).", "rev-vdW-DF2 states of a free atom in the DFT code (1 atoms): 18 s on 8 vCPUs (AMD EPYC).", "rev-vdW-DF2 points that settle a minimum, and its search for lower states, in the DFT code (51 atoms): 260 s on 16 vCPUs (AMD EPYC).", "rev-vdW-DF2 points that settle a saddle, and its search for lower states, in the DFT code (51 atoms): 300 s on 16 vCPUs (AMD EPYC).", "PBEsol scan of a sheet's lattice constant in the DFT code (2 atoms): 5 s on 8 vCPUs (AMD EPYC).", "PBEsol relaxation of a clean slab, 2 runs (50 atoms): 15 to 53 s each on 16 vCPUs (AMD EPYC, Intel Xeon).", "PBEsol single point of a clean slab, with the search for lower states, in the DFT code (50 atoms): 50 s on 16 vCPUs (Intel Xeon).", "PBEsol states of a free atom in the DFT code (1 atoms): 10 s on 8 vCPUs (AMD EPYC).", "PBEsol points that settle a minimum, and its search for lower states, in the DFT code, 2 runs (51 atoms): 164 to 754 s each on 16 vCPUs (AMD EPYC, Intel Xeon).", "PBEsol points that settle a saddle, and its search for lower states, in the DFT code, 3 runs (51 atoms): 151 to 461 s each on 16 vCPUs (AMD EPYC, Intel Xeon).", "PBEsol single points that steer the search in the DFT code (51 atoms): 70 s on 16 vCPUs (Intel Xeon).", "r²SCAN+rVV10 points that settle a minimum, and its search for lower states, in the DFT code (51 atoms): 47 s on one H100.", "rev-vdW-DF2 points that settle a minimum, and its search for lower states, in the DFT code (51 atoms): 49 s on one H100.", "rev-vdW-DF2 single points that steer the search in the DFT code (51 atoms): 11 s on one H100.", "rev-vdW-DF2 points that settle a saddle, and its search for lower states, in the DFT code, 2 runs (51 atoms): 66 to 72 s each on one H100."]}